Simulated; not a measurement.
{"step": "CH3C(CH)(CH3)NH2* → CH3C(C)(CH3)NH2* + H*", "face": "Mo(110)", "about": "Part of a network of reactions for the thermal atomic layer deposition of Mo on itself. The slab was cut from the crystal at rev-vdW-DF2's lattice (a = 3.149 Å), and is 6.7 Å thick, with its lowest 50% of atoms held. In rev-vdW-DF2's tests of this slab with Cl, CO and an adatom, a finer k-mesh than the energies' moved an energy of adsorption by up to 0.03 eV (1.5%), a wider cell (where the site was the same) by 0.02 eV (0.8%), and more held layers by 0.02 eV (0.9%), where the percentages are of those energies' mean size. ", "method": "Plane-wave PAW DFT in our DFT code. rev-vdW-DF2 made the structures and vibrations, from starts that learned potentials proposed, and r²SCAN+rVV10, optB88-vdW and RPBE are single points on those structures. optB88-vdW is close kin to rev-vdW-DF2, so their agreement shows little, and RPBE has no dispersion, so it binds large fragments too weakly. A star marks what is adsorbed. Each fragment is alone in its cell on a clean face, where a film that grows is crowded and rough. Energies are electronic, with no zero-point energy unless they say so. The slab is Mo64, with its lowest 32 atoms held, in a cell of 1.12 nm² by 25 Å, with a dipole correction. Its k-mesh is 2×2 shifted for structures and 3×3 for energies, which are extrapolated from a Gaussian smearing of 0.2 eV. Each energy had a search for lower electronic states. rev-vdW-DF2's also tested for a magnet, and the other methods have spin only where it found one. Wavenumbers are with the slab held still, so by the reduced mass the stretch of a bond to one of its atoms is too low, by up to about half where that atom is much the lighter. Reactants and products are each at their lowest found, and apart, from runs that aren't among those timed here. Atoms count as bonded within 1.22 times the sum of their covalent radii plus 0.1 Å, and hollows of different stacking aren't told apart.", "search": "The learned potential PET-MAD began 18 scans and 40 guesses with the bonds half made, and refined the lowest, which it also tried at 24 other places. Another learned potential climbed from 32 copies of the lowest tops. DFT tried 2 of the lowest paths, and a lower one may exist. Moves between sites and conformers are taken to be faster than the step. One calculator jumped between all these structures, which is the likely cause of any warning on its trajectory's energy.", "known_errors": ["Against 15 barriers of small molecules on Ru, Rh, Ir and NiAl, derived from measurements (three are those of functionals that match molecular beams, one of them RPBE), the mean absolute error was 0.41 eV (46% of the mean size) in rev-vdW-DF2, 0.50 (55%) in r²SCAN+rVV10, 0.35 (39%) in optB88-vdW and 0.16 (18%) in RPBE. On average rev-vdW-DF2 put the 7 from the gas 0.56 eV (77%) too low, the 5 splittings on the surface 0.29 eV (31%) too low and the 3 recombinations 0.28 eV (22%) too high. In rev-vdW-DF2, 29 differences between them of over 0.2 eV (0.87 on average) were 58% off, and 86% had the right sign. So rev-vdW-DF2 missed our pass mark (0.2 eV and 25%, with differences under 50% off and 85% right in sign). RPBE met it. Trends between faces are barely tested. No measured case had a halogen, a precursor or a large ligand, or was on Mo or a silicide.", "A random 162 steps were searched again on PET-MAD alone, about three times as hard and from another seed. In rev-vdW-DF2 its top was over 0.1 eV lower (about 14% of a typical barrier) in 24, and that much higher in 11. Only 10 of the lower ones were converged saddles that lead to the products, and those were at most 0.5 eV lower.", "As a test of the program alone, VASP made r²SCAN+rVV10 single points on the same structures for 1099 steps of smaller fragments without spin. Its barriers differed from our DFT code's by a mean 0.004 eV (0.6% of their mean size), and by at most 0.03."], "outcome": "The top is a saddle that was converged on DFT's forces, with a negative curvature along its mode. DFT relaxations from its two sides gave the structures before and after it. Those could stop at 0.05 eV/Å, so either may be a shelf and no true minimum.", "top_above_the_reactants_eV": {"rev-vdW-DF2": 0.41, "r²SCAN+rVV10": 0.38, "optB88-vdW": 0.46, "RPBE": 0.4, "range": "0.08 eV, 19% of their mean size (0.08 eV without RPBE)"}, "reaction_energy_eV": {"rev-vdW-DF2": -0.54, "r²SCAN+rVV10": -0.64, "optB88-vdW": -0.51, "RPBE": -0.54, "range": "0.13 eV, 23% of their mean size (0.13 eV without RPBE)", "signs": "agree"}, "rates": {"about": "By transition-state theory, at kT/h over the highest in free energy of the top and the two sides, with no tunnelling, diffusion or count of equivalent paths. Where two fragments meet, a constant is per site, and is to be multiplied by both coverages. The adsorbate's atoms vibrate harmonically on a rigid slab, with imaginary modes and those under 50 cm⁻¹ raised to that, which understates the entropy of what is loosely bound.", "°C": [200, 300, 400], "forward": {"rev-vdW-DF2_zero_point_change_to_the_top_eV": -0.11, "rev-vdW-DF2_prefactor_over_the_top_at_300_°C_per_s": "9.1e+12", "log10_rate_constant_per_s": {"rev-vdW-DF2": [9.7, 10.4, 10.8], "r²SCAN+rVV10": [10.1, 10.6, 11.0], "optB88-vdW": [9.2, 9.9, 10.4], "RPBE": [9.8, 10.4, 10.9], "range": [0.9, 0.7, 0.6], "range_without_RPBE": [0.9, 0.7, 0.6]}}, "backward": {"rev-vdW-DF2_zero_point_change_to_the_top_eV": -0.02, "rev-vdW-DF2_prefactor_over_the_top_at_300_°C_per_s": "1.2e+13", "log10_rate_constant_per_s": {"rev-vdW-DF2": [3.2, 4.9, 6.2], "r²SCAN+rVV10": [2.5, 4.4, 5.7], "optB88-vdW": [2.9, 4.7, 6.0], "RPBE": [3.3, 5.0, 6.3], "range": [0.8, 0.6, 0.6], "range_without_RPBE": [0.7, 0.5, 0.5]}}}, "in_rev-vdW-DF2": {"apart": {"CH3C(CH)(CH3)NH2*": "C to 3 Mo; H to 1 Mo; N to 1 Mo", "CH3C(C)(CH3)NH2*": "C to 4 Mo; N to 1 Mo", "H*": "H to 3 Mo"}, "along_the_path": {"before": {"eV_against_the_top_on_the_structures_mesh": -0.13, "parting_C1–H2_Å": 1.2, "bonded": "C to 4 Mo; H to 2 Mo; N to 1 Mo"}, "top": {"eV_against_the_top_on_the_structures_mesh": 0.0, "parting_C1–H2_Å": 1.53, "bonded": "C to 4 Mo; H to 2 Mo; N to 1 Mo"}, "after": {"eV_against_the_top_on_the_structures_mesh": -0.73, "parting_C1–H2_Å": 2.52, "bonded": "C to 4 Mo; H to 3 Mo; N to 1 Mo"}}, "at_the_top": {"bonds_to_the_slab_Å": {"C1–Mo(s)": [2.1, 2.14, 2.45, 2.56], "H2–Mo(s)": [1.92, 2.0], "N12–Mo(s)": [2.31]}, "own_bonds_Å": {"C1–C3": 1.54, "C3–C4": 1.53, "C3–C8": 1.53, "C3–N12": 1.52}, "bader_charge_e": -0.93, "bader_charges_e": {"C1": -0.81, "C3": 0.32, "C4": 0.01, "C8": 0.01, "N12": -1.02}, "work_function_eV": {"clean": 4.84, "with_it": 3.9}, "d_band_centre_of_the_bonded_atoms_when_clean_eV": -0.21, "largest_move_of_a_slab_atom_Å": 0.18, "wavenumbers_cm-1": "925i 64 87 97 226 236 244 267 311 375 391 482 525 530 555 759 866 911 945 963 975 995 1034 1137 1173 1255 1312 1342 1363 1420 1426 1439 1445 1554 2912 2920 2980 2989 3009 3014 3352 3434", "structure_Å": "C1 0.00 0.00 1.34; H2 0.34 -1.49 1.41; C3 -0.45 0.36 2.77; C4 0.59 1.19 3.52; H5 0.21 1.48 4.51; H6 0.84 2.10 2.95; H7 1.51 0.61 3.64; C8 -0.87 -0.85 3.60; H9 -1.65 -1.43 3.08; H10 -0.01 -1.51 3.76; H11 -1.25 -0.53 4.58; N12 -1.68 1.22 2.48; H13 -1.58 2.16 2.87; H14 -2.53 0.79 2.86; Mo(s) -0.97 -1.37 0.00; Mo(s) -1.77 1.24 0.17; Mo(s) 1.83 -1.29 0.10; Mo(s) 0.97 1.31 0.01"}}, "run_times": ["a search for a fragment's poses with the learned potential PET-MAD (78 atoms): 476 s on 16 vCPUs (AMD EPYC).", "a search for a step's saddles with the learned potential PET-MAD (78 atoms): 471 s on 16 vCPUs (AMD EPYC).", "rev-vdW-DF2 search for a saddle and its ends in our DFT code, with the learned potential PET-MAD choosing the steps (78 atoms): 645 s on 16 vCPUs (AMD EPYC).", "rev-vdW-DF2 relaxation of a slab in our DFT code (64 atoms): 29 s on 16 vCPUs (AMD EPYC).", "rev-vdW-DF2 single point on a slab in our DFT code, with a search for lower electronic states, 3 runs (64 to 78 atoms): 20 to 389 s each on 16 vCPUs (AMD EPYC).", "r²SCAN+rVV10 single point on a slab in our DFT code, with a search for lower electronic states, 2 runs (64 to 78 atoms): 166 to 209 s each on 16 vCPUs (AMD EPYC).", "optB88-vdW single point on a slab in our DFT code, with a search for lower electronic states, 2 runs (64 to 78 atoms): 41 to 79 s each on 16 vCPUs (AMD EPYC).", "RPBE single point on a slab in our DFT code, with a search for lower electronic states, 2 runs (64 to 78 atoms): 45 to 51 s each on 16 vCPUs (AMD EPYC).", "searches for saddles and their ends with a learned potential, and not DFT (78 atoms): 9 s on one shared H100.", "rev-vdW-DF2 force constants of an adsorbate by finite differences in our DFT code, 3 runs (78 atoms): 452 to 616 s each on 16 vCPUs (AMD EPYC)."]}